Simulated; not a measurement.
{"series": "GaN with n Mg on cation sites and n Hf on cation sites, in a cell of 48 formula units, stress-free", "what_changes": "the number n", "about": "These values are gathered from the members' own records, and the series may have further members that aren't given here. A pair of members is compared in the methods that have both. The methods disagree on it if two put it in opposite orders, each by more than any stated margin, and it's otherwise too close to tell if one is within that margin. Signs are counted likewise. A percentage is null where the mean size is within the margin. Agreement between methods doesn't show that they're right.", "quantities": [{"quantity": "the rock salt phase's energy over the wurtzite phase's, in meV per formula unit", "methods_and_checks": ["DFT, from structures that the learned potential PET-MAD proposed. Each semilocal functional has its own relaxations, and any other method is a single point on those of r²SCAN+rVV10. Rock salt's cations are always quasi-random. The nearest checks against measurements follow, for r²SCAN+rVV10. The dopant's share past which rock salt is lower than wurtzite, against where it first appears in films: 33% off on 4 values (mark 25%). This missed our marks. It's 49% against 35 to 40% in AlScN, 37% against 58% in ZnMgO, and 19% against 30% in AlCrN."], "members": [{"member": "n = 0 (Ga48N48)", "r²SCAN+rVV10": 891.3, "r²SCAN": 947.1, "PBEsol": 860.5, "LDA": 880.6, "HSE06": 955.1, "RPA@r²SCAN": 882.7}, {"member": "n = 2 (Ga44Mg2Hf2N48)", "r²SCAN+rVV10": 758.6, "r²SCAN": 814.2, "PBEsol": 728.1, "LDA": 742.7, "HSE06": 820.3}, {"member": "n = 4 (Ga40Mg4Hf4N48)", "r²SCAN+rVV10": 622.6, "r²SCAN": 677.8, "PBEsol": 594.0, "LDA": 603.2, "HSE06": 681.6}, {"member": "n = 6 (Ga36Mg6Hf6N48)", "r²SCAN+rVV10": 494.5, "r²SCAN": 549.8, "PBEsol": 468.4, "LDA": 471.8, "HSE06": 550.6}, {"member": "n = 8 (Ga32Mg8Hf8N48)", "r²SCAN+rVV10": 394.3, "r²SCAN": 449.5, "PBEsol": 370.4, "LDA": 369.4, "HSE06": 448.2}, {"member": "n = 12 (Ga24Mg12Hf12N48)", "r²SCAN+rVV10": 179.7, "r²SCAN": 234.1, "PBEsol": 161.2, "LDA": 152.0, "HSE06": 227.4}], "agreement": {"margin": 2.0, "all methods": {"on_each_member's_sign": {"agree": 6, "disagree": 0}, "on_each_pair's_order": {"agree": 15, "disagree": 0}}, "r²SCAN against r²SCAN+rVV10": {"on_each_member's_sign": {"agree": 6, "disagree": 0}, "on_each_pair's_order": {"agree": 15, "disagree": 0}, "mean_difference": 55.2, "mean_absolute_difference_as_percent_of_the_mean_size": 9.9, "mean_absolute_difference_in_changes_between_members_as_percent_of_their_mean_size": 0.2}, "PBEsol against r²SCAN+rVV10": {"on_each_member's_sign": {"agree": 6, "disagree": 0}, "on_each_pair's_order": {"agree": 15, "disagree": 0}, "mean_difference": -26.4, "mean_absolute_difference_as_percent_of_the_mean_size": 4.7, "mean_absolute_difference_in_changes_between_members_as_percent_of_their_mean_size": 1.8}, "LDA against r²SCAN+rVV10": {"on_each_member's_sign": {"agree": 6, "disagree": 0}, "on_each_pair's_order": {"agree": 15, "disagree": 0}, "mean_difference": -20.2, "mean_absolute_difference_as_percent_of_the_mean_size": 3.6, "mean_absolute_difference_in_changes_between_members_as_percent_of_their_mean_size": 2.4}, "HSE06 against r²SCAN+rVV10": {"on_each_member's_sign": {"agree": 6, "disagree": 0}, "on_each_pair's_order": {"agree": 15, "disagree": 0}, "mean_difference": 57.0, "mean_absolute_difference_as_percent_of_the_mean_size": 10.2, "mean_absolute_difference_in_changes_between_members_as_percent_of_their_mean_size": 2.2}}}, {"quantity": "the wurtzite phase's gap, in eV", "methods_and_checks": ["DFT, from structures that the learned potential PET-MAD proposed. Each semilocal functional has its own relaxations, and any other method is a single point on those of r²SCAN+rVV10. The gap counts a defect's level. The nearest checks against measurements follow. The HSE06 gap, against AlScN, AlBN, AlYN and ZnMgO films: 12% off on 13 values (mark 10%); the changes are 39% off; 7 of 8 go the right way. This missed our marks."], "members": [{"member": "n = 0 (Ga48N48)", "r²SCAN+rVV10": 2.37, "r²SCAN": 2.36, "PBEsol": 1.89, "LDA": 2.13, "HSE06": 3.26, "G₀W₀@r²SCAN": 3.6}, {"member": "n = 2 (Ga44Mg2Hf2N48)", "r²SCAN+rVV10": 2.38, "r²SCAN": 2.38, "PBEsol": 1.9, "LDA": 2.13, "HSE06": 3.25}, {"member": "n = 4 (Ga40Mg4Hf4N48)", "r²SCAN+rVV10": 2.27, "r²SCAN": 2.27, "PBEsol": 1.8, "LDA": 2.01, "HSE06": 3.11}, {"member": "n = 6 (Ga36Mg6Hf6N48)", "r²SCAN+rVV10": 2.03, "r²SCAN": 2.03, "PBEsol": 1.57, "LDA": 1.76, "HSE06": 2.86}, {"member": "n = 8 (Ga32Mg8Hf8N48)", "r²SCAN+rVV10": 2.1, "r²SCAN": 2.1, "PBEsol": 1.63, "LDA": 1.81, "HSE06": 2.9}, {"member": "n = 12 (Ga24Mg12Hf12N48)", "r²SCAN+rVV10": 2.12, "r²SCAN": 2.12, "PBEsol": 1.67, "LDA": 1.85, "HSE06": 2.87}], "agreement": {"margin": 0.03, "all methods": {"on_each_member's_sign": {"agree": 6, "disagree": 0}, "on_each_pair's_order": {"agree": 12, "disagree": 0, "too_close_to_tell": 3}}, "r²SCAN against r²SCAN+rVV10": {"on_each_member's_sign": {"agree": 6, "disagree": 0}, "on_each_pair's_order": {"agree": 13, "disagree": 0, "too_close_to_tell": 2}, "mean_difference": -0.00167, "mean_absolute_difference_as_percent_of_the_mean_size": 0.1, "mean_absolute_difference_in_changes_between_members_as_percent_of_their_mean_size": 1.8}, "PBEsol against r²SCAN+rVV10": {"on_each_member's_sign": {"agree": 6, "disagree": 0}, "on_each_pair's_order": {"agree": 13, "disagree": 0, "too_close_to_tell": 2}, "mean_difference": -0.468, "mean_absolute_difference_as_percent_of_the_mean_size": 21.2, "mean_absolute_difference_in_changes_between_members_as_percent_of_their_mean_size": 7.7}, "LDA against r²SCAN+rVV10": {"on_each_member's_sign": {"agree": 6, "disagree": 0}, "on_each_pair's_order": {"agree": 13, "disagree": 0, "too_close_to_tell": 2}, "mean_difference": -0.263, "mean_absolute_difference_as_percent_of_the_mean_size": 11.9, "mean_absolute_difference_in_changes_between_members_as_percent_of_their_mean_size": 11.8}, "HSE06 against r²SCAN+rVV10": {"on_each_member's_sign": {"agree": 6, "disagree": 0}, "on_each_pair's_order": {"agree": 12, "disagree": 0, "too_close_to_tell": 3}, "mean_difference": 0.83, "mean_absolute_difference_as_percent_of_the_mean_size": 37.5, "mean_absolute_difference_in_changes_between_members_as_percent_of_their_mean_size": 33.9}}}, {"quantity": "the barrier to uniform reversal by the layered hexagonal structure, in meV per formula unit", "methods_and_checks": ["DFT, from structures that the learned potential PET-MAD proposed. Each semilocal functional has its own relaxations, and any other method is a single point on those of r²SCAN+rVV10. A barrier is its top over the starting state, so it leaves out the larger climb from any lower structure on the way. Barriers have no measured values. The nearest checks against measurements follow, for r²SCAN+rVV10. The steepest slope of a uniform reversal's energy against its polarisation, in stress-free cells, against alloy films' coercive fields: 4.0 times as large on 9 values (mark 50%). This missed our marks. In clamped AlScN it's 6 times. Films switch by nuclei and moving walls. That slope's relative changes, against those of coercive fields: the changes are 39% off; 12 of 14 go the right way. This met our marks."], "members": [{"member": "n = 0 (Ga48N48)", "r²SCAN+rVV10": 490.2, "r²SCAN": 495.4, "PBEsol": 468.1, "LDA": 487.0, "HSE06": 489.7, "RPA@r²SCAN": 488.3}, {"member": "n = 2 (Ga44Mg2Hf2N48)", "r²SCAN+rVV10": 416.8, "r²SCAN": 423.5, "PBEsol": 396.4, "LDA": 411.3, "HSE06": 418.0}, {"member": "n = 4 (Ga40Mg4Hf4N48)", "r²SCAN+rVV10": 340.4, "r²SCAN": 348.3, "PBEsol": 322.4, "LDA": 333.3, "HSE06": 343.0}, {"member": "n = 6 (Ga36Mg6Hf6N48)", "r²SCAN+rVV10": 276.5, "r²SCAN": 285.8, "PBEsol": 259.7, "LDA": 266.8, "HSE06": 280.5}, {"member": "n = 8 (Ga32Mg8Hf8N48)", "r²SCAN+rVV10": 230.3, "r²SCAN": 240.9, "PBEsol": 214.7, "LDA": 218.7, "HSE06": 235.8}, {"member": "n = 12 (Ga24Mg12Hf12N48)", "r²SCAN+rVV10": 115.5, "r²SCAN": 126.7, "PBEsol": 102.4, "LDA": 100.9, "HSE06": 121.8}], "agreement": {"margin": 2.0, "all methods": {"on_each_member's_sign": {"agree": 6, "disagree": 0}, "on_each_pair's_order": {"agree": 15, "disagree": 0}}, "r²SCAN against r²SCAN+rVV10": {"on_each_member's_sign": {"agree": 6, "disagree": 0}, "on_each_pair's_order": {"agree": 15, "disagree": 0}, "mean_difference": 8.48, "mean_absolute_difference_as_percent_of_the_mean_size": 2.7, "mean_absolute_difference_in_changes_between_members_as_percent_of_their_mean_size": 1.7}, "PBEsol against r²SCAN+rVV10": {"on_each_member's_sign": {"agree": 6, "disagree": 0}, "on_each_pair's_order": {"agree": 15, "disagree": 0}, "mean_difference": -17.7, "mean_absolute_difference_as_percent_of_the_mean_size": 5.7, "mean_absolute_difference_in_changes_between_members_as_percent_of_their_mean_size": 2.4}, "LDA against r²SCAN+rVV10": {"on_each_member's_sign": {"agree": 6, "disagree": 0}, "on_each_pair's_order": {"agree": 15, "disagree": 0}, "mean_difference": -8.62, "mean_absolute_difference_as_percent_of_the_mean_size": 2.8, "mean_absolute_difference_in_changes_between_members_as_percent_of_their_mean_size": 3.1}, "HSE06 against r²SCAN+rVV10": {"on_each_member's_sign": {"agree": 6, "disagree": 0}, "on_each_pair's_order": {"agree": 15, "disagree": 0}, "mean_difference": 3.18, "mean_absolute_difference_as_percent_of_the_mean_size": 1.1, "mean_absolute_difference_in_changes_between_members_as_percent_of_their_mean_size": 1.9}}}, {"quantity": "the barrier on the lowest free path found, in meV per formula unit", "methods_and_checks": ["DFT, from structures that the learned potential PET-MAD proposed. Each semilocal functional has its own relaxations, and any other method is a single point on those of r²SCAN+rVV10. A barrier is its top over the starting state, so it leaves out the larger climb from any lower structure on the way. On a free path the rows of atoms needn't reverse in step, so its barrier depends on the cell's size. The main method is r²SCAN+rVV10. The other methods have only the saddle that is highest in the main one. Barriers have no measured values. The nearest checks against measurements follow, for r²SCAN+rVV10. The steepest slope of a uniform reversal's energy against its polarisation, in stress-free cells, against alloy films' coercive fields: 4.0 times as large on 9 values (mark 50%). This missed our marks. In clamped AlScN it's 6 times. Films switch by nuclei and moving walls. That slope's relative changes, against those of coercive fields: the changes are 39% off; 12 of 14 go the right way. This met our marks."], "members": [{"member": "n = 0 (Ga48N48)", "r²SCAN+rVV10": 126.2, "r²SCAN": 120.0, "PBEsol": 118.5, "LDA": 126.6, "HSE06": 116.4}, {"member": "n = 2 (Ga44Mg2Hf2N48)", "r²SCAN+rVV10": 114.4, "r²SCAN": 108.2, "PBEsol": 107.2, "LDA": 114.6, "HSE06": 104.7}, {"member": "n = 4 (Ga40Mg4Hf4N48)", "r²SCAN+rVV10": 102.7, "r²SCAN": 97.0, "PBEsol": 96.0, "LDA": 102.5, "HSE06": 93.4}, {"member": "n = 6 (Ga36Mg6Hf6N48)", "r²SCAN+rVV10": 89.1, "r²SCAN": 84.7, "PBEsol": 83.3, "LDA": 88.2, "HSE06": 81.6}, {"member": "n = 8 (Ga32Mg8Hf8N48)", "r²SCAN+rVV10": 88.6, "r²SCAN": 84.0, "PBEsol": 82.4, "LDA": 87.9, "HSE06": 80.6}, {"member": "n = 12 (Ga24Mg12Hf12N48)", "r²SCAN+rVV10": 71.5, "r²SCAN": 68.5, "PBEsol": 66.3, "LDA": 67.1, "HSE06": 66.5}], "agreement": {"margin": 2.0, "all methods": {"on_each_member's_sign": {"agree": 6, "disagree": 0}, "on_each_pair's_order": {"agree": 14, "disagree": 0, "too_close_to_tell": 1}}, "r²SCAN against r²SCAN+rVV10": {"on_each_member's_sign": {"agree": 6, "disagree": 0}, "on_each_pair's_order": {"agree": 14, "disagree": 0, "too_close_to_tell": 1}, "mean_difference": -5.02, "mean_absolute_difference_as_percent_of_the_mean_size": 5.1, "mean_absolute_difference_in_changes_between_members_as_percent_of_their_mean_size": 6.2}, "PBEsol against r²SCAN+rVV10": {"on_each_member's_sign": {"agree": 6, "disagree": 0}, "on_each_pair's_order": {"agree": 14, "disagree": 0, "too_close_to_tell": 1}, "mean_difference": -6.47, "mean_absolute_difference_as_percent_of_the_mean_size": 6.5, "mean_absolute_difference_in_changes_between_members_as_percent_of_their_mean_size": 4.7}, "LDA against r²SCAN+rVV10": {"on_each_member's_sign": {"agree": 6, "disagree": 0}, "on_each_pair's_order": {"agree": 14, "disagree": 0, "too_close_to_tell": 1}, "mean_difference": -0.933, "mean_absolute_difference_as_percent_of_the_mean_size": 1.1, "mean_absolute_difference_in_changes_between_members_as_percent_of_their_mean_size": 7.6}, "HSE06 against r²SCAN+rVV10": {"on_each_member's_sign": {"agree": 6, "disagree": 0}, "on_each_pair's_order": {"agree": 14, "disagree": 0, "too_close_to_tell": 1}, "mean_difference": -8.22, "mean_absolute_difference_as_percent_of_the_mean_size": 8.3, "mean_absolute_difference_in_changes_between_members_as_percent_of_their_mean_size": 8.8}}}, {"quantity": "the polarisation that reverses by the layered hexagonal structure, in μC/cm²", "methods_and_checks": ["DFT, from structures that the learned potential PET-MAD proposed. Each semilocal functional has its own relaxations, and any other method is a single point on those of r²SCAN+rVV10. The nearest checks against measurements follow, for r²SCAN+rVV10. The polarisation, against the remanent one of AlScN, AlBN, AlYN, AlGdN, GaScN and ZnMgO films: 7% off on 15 values (mark 10%); the changes are 37% off; 6 of 6 go the right way. This met our marks."], "members": [{"member": "n = 0 (Ga48N48)", "r²SCAN+rVV10": 134.2, "r²SCAN": 133.5, "PBEsol": 133.7, "LDA": 136.6}, {"member": "n = 2 (Ga44Mg2Hf2N48)", "r²SCAN+rVV10": 131.2, "r²SCAN": 130.6, "PBEsol": 130.8, "LDA": 133.5}, {"member": "n = 4 (Ga40Mg4Hf4N48)", "r²SCAN+rVV10": 126.6, "r²SCAN": 126.2, "PBEsol": 126.4, "LDA": 128.9}, {"member": "n = 6 (Ga36Mg6Hf6N48)", "r²SCAN+rVV10": 123.2, "r²SCAN": 123.0, "PBEsol": 123.1, "LDA": 125.3}, {"member": "n = 8 (Ga32Mg8Hf8N48)", "r²SCAN+rVV10": 120.7, "r²SCAN": 120.5, "PBEsol": 120.6, "LDA": 122.7}, {"member": "n = 12 (Ga24Mg12Hf12N48)", "r²SCAN+rVV10": 109.3, "r²SCAN": 110.0, "PBEsol": 109.4, "LDA": 110.7}], "agreement": {"margin": 0.3, "all methods": {"on_each_member's_sign": {"agree": 6, "disagree": 0}, "on_each_pair's_order": {"agree": 15, "disagree": 0}}, "r²SCAN against r²SCAN+rVV10": {"on_each_member's_sign": {"agree": 6, "disagree": 0}, "on_each_pair's_order": {"agree": 15, "disagree": 0}, "mean_difference": -0.233, "mean_absolute_difference_as_percent_of_the_mean_size": 0.4, "mean_absolute_difference_in_changes_between_members_as_percent_of_their_mean_size": 5.3}, "PBEsol against r²SCAN+rVV10": {"on_each_member's_sign": {"agree": 6, "disagree": 0}, "on_each_pair's_order": {"agree": 15, "disagree": 0}, "mean_difference": -0.2, "mean_absolute_difference_as_percent_of_the_mean_size": 0.2, "mean_absolute_difference_in_changes_between_members_as_percent_of_their_mean_size": 2.5}, "LDA against r²SCAN+rVV10": {"on_each_member's_sign": {"agree": 6, "disagree": 0}, "on_each_pair's_order": {"agree": 15, "disagree": 0}, "mean_difference": 2.08, "mean_absolute_difference_as_percent_of_the_mean_size": 1.7, "mean_absolute_difference_in_changes_between_members_as_percent_of_their_mean_size": 3.8}}}]}